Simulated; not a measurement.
{"material": "amorphous SiO₂/largely crystalline HfO₂ with an oxide layer of 75% Zr and 25% Ge", "family": "dipole layers between amorphous silica and largely crystalline hafnia", "design": {"dopant": "Zr", "codopant": "Ge", "share": 25}, "added_cations_1e14_per_cm2": {"Ge": 1.81, "Zr": 5.44}, "method": "Learned potentials made this structure. NEP89 quenched the two films, and PET-MAD relaxed them, and then, with every mass set to 25 u, melted the middle of the stack at 5000 K, held it at 3200 K for 4.5 ps, cooled it to 1400 K in 9 ps and then to 100 K, and relaxed it. r²SCAN at 500 eV (PAW, Γ point, dipole correction) then relaxed it for up to 12 steps, towards 0.12 eV/Å. Atoms tagged 0 stayed where the potentials put them, and those tagged 2 moved as one body. The undoped stacks' and crystalline oxides' values were calculated beforehand in the DFT code, with the same PAW files. A threshold shift is the vacuum step of a blank, which is the same stack with a layer of HfO₂, less this stack's.", "check_against_measurements": "This method missed its check: for six elements, differences between mean shifts were 0.32 V off, where 0.25 was allowed and predicting no change gives 0.44. That supports a large change's direction, and not its size. The other quantities are unchecked. No measured shift was compared for Ge. No measured shift was compared for Zr.", "limits": "There is no silicon channel, gate metal or fixed charge, and the layer was put at the interface by hand. The potentials have no explicit long-range electrostatics. PET-MAD's energies favour large dipoles more than r²SCAN's do, so it probably exaggerates differences between layers. The slab's free faces can set its gap. The melt's height is fixed by an assumed volume for each oxide, which the added thickness mostly repeats.", "note": "This is one small glass. Its step scatters from glass to glass by 0.6 to 1.2 V, depending on the layer, so only the mean of many is a prediction. A state's shares are as the DFT code divides it among the atoms, and another division would give other shares.", "zero_of_the_shifts": "The blank only adds HfO₂ to HfO₂, which should shift nothing, yet its vacuum step lies 0.26 ± 0.05 V from that of the stack with no layer, for an unknown cause. So the zero of these shifts is unsure by about that much, and those from the blank were mostly more negative than the measured ones. This layer's mean shift is negative from the blank and positive from the stack with no layer, so the calculation doesn't show which way it moves a threshold.", "threshold_shift_of_all_cells_V": {"mean": -0.097, "standard_error": 0.07, "cells": 127, "mean_from_the_stack_with_no_layer": 0.168}, "r2SCAN": {"vacuum_step_hafnia_less_silica_eV": -1.242, "slab_gap_eV": 4.292, "highest_filled_state_shares": {"O": 0.95, "Si": 0.02, "Hf": 0.02, "Zr": 0.01, "Ge": 0.0}, "lowest_empty_state_shares": {"O": 0.32, "Si": 0.0, "Hf": 0.14, "Zr": 0.53, "Ge": 0.0}, "threshold_shift_V": -0.048, "largest_force_left_eV_per_angstrom": 0.09, "dopants": {"Ge": {"effective_coordination_number": 3.92, "oxygen_bond_angstrom": 1.751, "share_of_its_oxygens_on_Si": 0.57, "share_of_its_oxygens_on_Hf": 0.0}, "Zr": {"effective_coordination_number": 5.08, "oxygen_bond_angstrom": 2.063, "share_of_its_oxygens_on_Si": 0.26, "share_of_its_oxygens_on_Hf": 0.52}}, "Si_O_Si_bridges": 42, "oxygens_on_one_Si": 12, "O_O_bonds": 0}, "structure_from_the_learned_potentials": {"cell_angstrom": [10.5, 10.5, 29.0], "elements": "O O O Si O Si Si Si Si O O O Si O O Si O O Si O Si O O Si O Si O Si O Si O O O O O Si O O Si O Si O O O O O O Si O O O O O O O Si O Si Si Si Si O Si O O O O O Si O O O O Hf O Hf Hf O O O O O O O O O Hf Hf O O O Hf O Hf O O O O Hf O Hf O O O Hf O Hf Hf O O O O Hf Hf Hf O Hf Hf O Hf O O O Hf Hf Hf O O O Hf O Hf O O O O O O O O Hf O O O Zr O Zr O O O O O O O O Ge Ge O O O Zr O O O Zr Zr O Zr", "tags": "101001111001011111000011000010001111110101010010000100011110101101010100221221221222211121211122222122112111212212211112111122121221112121111222111111111111111111111111", "positions_angstrom": [[0.35, 3.732, 9.745], [8.64, 5.703, 7.45], [2.5, 9.865, 8.954], [5.654, 4.928, 6.64], [6.681, 10.021, 8.75], [6.158, 1.04, 9.016], [8.386, 8.421, 13.879], [1.547, 6.806, 11.166], [1.426, 4.739, 9.152], [6.353, 4.644, 8.087], [8.553, 8.902, 7.332], [1.38, 2.612, 12.042], [1.719, 0.686, 8.431], [0.756, 9.666, 11.68], [6.895, 6.595, 18.266], [9.996, 8.825, 11.166], [4.889, 0.974, 10.014], [2.619, 7.924, 10.583], [2.967, 1.622, 5.862], [2.766, 3.223, 5.551], [8.082, 9.222, 8.829], [2.188, 3.916, 7.92], [7.368, 7.898, 9.631], [0.457, 2.442, 10.712], [8.873, 7.211, 5.303], [7.969, 4.474, 8.297], [9.904, 9.843, 5.291], [2.728, 4.519, 6.504], [9.502, 7.659, 14.84], [0.227, 0.651, 5.832], [0.451, 7.987, 6.672], [4.494, 1.259, 5.368], [7.203, 3.506, 12.05], [9.3, 9.575, 9.845], [8.262, 4.328, 9.858], [3.178, 8.424, 9.137], [1.207, 1.377, 9.77], [5.879, 9.465, 11.267], [8.563, 2.838, 5.909], [5.976, 1.129, 12.55], [8.208, 5.837, 5.879], [7.256, 1.919, 9.806], [2.876, 1.287, 7.456], [4.275, 3.21, 11.995], [8.455, 3.114, 7.523], [5.592, 3.574, 5.775], [1.755, 7.078, 12.739], [9.53, 8.482, 6.118], [0.432, 0.506, 7.448], [6.58, 5.996, 5.832], [1.726, 0.815, 5.17], [4.344, 8.619, 13.168], [4.114, 5.325, 6.766], [0.811, 6.047, 8.459], [7.326, 1.817, 5.494], [5.426, 7.416, 13.189], [4.765, 8.189, 9.291], [5.061, 0.322, 11.505], [5.948, 8.069, 10.416], [1.43, 6.865, 7.207], [6.902, 10.173, 15.739], [1.761, 5.754, 6.056], [8.027, 2.983, 10.754], [9.42, 2.249, 11.178], [8.563, 4.352, 5.223], [7.949, 9.859, 14.517], [5.712, 1.647, 7.607], [5.669, 6.965, 11.605], [5.797, 2.002, 6.036], [8.91, 8.64, 12.366], [2.737, 7.598, 7.837], [9.898, 2.016, 5.528], [8.136, 3.065, 22.017], [9.61, 10.064, 23.401], [1.456, 8.257, 16.528], [9.612, 3.064, 23.402], [1.773, 8.314, 22.298], [6.72, 8.26, 20.186], [0.406, 4.812, 23.769], [2.886, 6.564, 22.014], [9.277, 10.016, 18.062], [5.607, 6.566, 21.82], [8.465, 1.315, 23.83], [3.214, 4.814, 23.828], [8.134, 6.567, 22.018], [2.617, 1.041, 16.475], [5.538, 3.107, 19.652], [2.682, 8.327, 18.368], [0.405, 8.315, 23.772], [9.505, 4.828, 16.143], [5.606, 10.064, 21.82], [5.267, 9.965, 19.772], [4.166, 6.664, 17.562], [0.06, 6.564, 19.72], [0.359, 3.063, 21.814], [5.654, 1.314, 23.777], [2.888, 3.064, 22.013], [8.465, 8.316, 23.83], [4.36, 3.063, 23.404], [4.32, 1.374, 19.901], [7.023, 1.315, 22.305], [3.212, 1.315, 23.827], [9.457, 6.917, 17.766], [1.554, 6.494, 18.335], [7.025, 4.815, 22.304], [5.375, 0.19, 15.442], [5.451, 6.479, 19.701], [0.044, 10.068, 19.714], [0.357, 10.063, 21.815], [3.918, 9.985, 18.216], [0.357, 6.565, 21.815], [8.466, 4.817, 23.829], [7.958, 8.423, 18.483], [7.021, 8.316, 22.307], [1.775, 4.812, 22.298], [1.506, 1.355, 20.159], [2.673, 4.808, 18.201], [5.748, 6.785, 16.172], [1.508, 4.732, 20.099], [4.357, 10.064, 23.405], [1.494, 8.364, 20.085], [6.656, 4.81, 20.23], [4.215, 4.799, 19.515], [8.088, 4.802, 17.685], [1.774, 1.315, 22.298], [9.61, 6.565, 23.401], [9.424, 8.278, 19.959], [5.654, 4.814, 23.774], [3.468, 0.452, 12.046], [4.358, 6.563, 23.404], [5.609, 3.063, 21.82], [7.999, 1.306, 18.403], [9.496, 1.346, 19.894], [1.419, 10.145, 18.22], [3.212, 8.314, 23.826], [4.19, 8.117, 19.826], [0.405, 1.315, 23.769], [6.817, 1.475, 20.169], [1.728, 9.859, 14.353], [9.422, 2.922, 17.871], [0.071, 3.104, 19.721], [2.885, 10.064, 22.014], [8.134, 10.065, 22.017], [5.653, 8.314, 23.779], [2.396, 9.035, 12.756], [6.806, 8.62, 16.477], [0.204, 6.695, 16.184], [6.92, 3.156, 18.173], [0.047, 7.315, 10.746], [2.067, 5.392, 10.52], [4.892, 6.463, 14.406], [4.099, 2.866, 17.653], [7.552, 0.936, 16.496], [1.471, 3.053, 18.148], [5.628, 3.065, 14.555], [2.971, 2.169, 12.567], [5.803, 2.858, 12.855], [6.955, 7.623, 13.819], [6.825, 5.215, 16.213], [9.451, 4.879, 19.515], [4.423, 1.92, 15.688], [6.771, 10.102, 18.537], [1.622, 4.929, 16.3], [3.009, 2.205, 14.281], [1.042, 10.384, 16.055], [0.289, 3.288, 16.363], [0.01, 1.529, 15.591], [2.834, 1.277, 18.538]]}, "structure_after_r2SCAN": {"cell_angstrom": [10.5, 10.5, 29.0], "elements": "O O O Si O Si Si Si Si O O O Si O O Si O O Si O Si O O Si O Si O Si O Si O O O O O Si O O Si O Si O O O O O O Si O O O O O O O Si O Si Si Si Si O Si O O O O O Si O O O O Hf O Hf Hf O O O O O O O O O Hf Hf O O O Hf O Hf O O O O Hf O Hf O O O Hf O Hf Hf O O O O Hf Hf Hf O Hf Hf O Hf O O O Hf Hf Hf O O O Hf O Hf O O O O O O O O Hf O O O Zr O Zr O O O O O O O O Ge Ge O O O Zr O O O Zr Zr O Zr", "tags": "101001111001011111000011000010001111110101010010000100011110101101010100221221221222211121211122222122112111212212211112111122121221112121111222111111111111111111111111", "positions_angstrom": [[0.326, 3.732, 9.704], [8.64, 5.703, 7.45], [2.486, 9.866, 8.963], [5.654, 4.928, 6.64], [6.681, 10.021, 8.75], [6.151, 1.039, 9.013], [8.24, 8.435, 13.818], [1.517, 6.792, 11.166], [1.423, 4.738, 9.146], [6.353, 4.644, 8.087], [8.553, 8.902, 7.332], [1.404, 2.657, 11.971], [1.719, 0.686, 8.431], [0.681, 9.633, 11.696], [6.65, 6.673, 18.143], [9.938, 8.783, 11.165], [4.876, 0.954, 9.996], [2.58, 7.912, 10.561], [2.967, 1.622, 5.862], [2.766, 3.223, 5.551], [8.082, 9.222, 8.829], [2.188, 3.916, 7.92], [7.357, 7.892, 9.61], [0.447, 2.453, 10.678], [8.873, 7.211, 5.303], [7.969, 4.474, 8.297], [9.904, 9.843, 5.291], [2.728, 4.519, 6.504], [9.375, 7.741, 14.78], [0.227, 0.651, 5.832], [0.451, 7.987, 6.672], [4.494, 1.259, 5.368], [7.225, 3.489, 12.064], [9.301, 9.556, 9.835], [8.258, 4.327, 9.86], [3.164, 8.428, 9.132], [1.208, 1.377, 9.765], [5.87, 9.45, 11.26], [8.563, 2.838, 5.909], [5.973, 1.121, 12.518], [8.208, 5.837, 5.879], [7.236, 1.927, 9.809], [2.876, 1.287, 7.456], [4.306, 3.211, 11.94], [8.455, 3.114, 7.523], [5.592, 3.574, 5.775], [1.731, 7.091, 12.733], [9.53, 8.482, 6.118], [0.432, 0.506, 7.448], [6.58, 5.996, 5.832], [1.726, 0.815, 5.17], [4.305, 8.603, 13.111], [4.114, 5.325, 6.766], [0.811, 6.047, 8.459], [7.326, 1.817, 5.494], [5.339, 7.361, 13.118], [4.748, 8.208, 9.278], [5.05, 0.31, 11.487], [5.935, 8.066, 10.389], [1.43, 6.865, 7.207], [6.68, 10.208, 15.606], [1.761, 5.754, 6.056], [8.027, 2.978, 10.749], [9.421, 2.239, 11.156], [8.563, 4.352, 5.223], [7.741, 9.875, 14.4], [5.712, 1.647, 7.607], [5.625, 6.935, 11.542], [5.797, 2.002, 6.036], [8.788, 8.614, 12.306], [2.737, 7.598, 7.837], [9.898, 2.016, 5.528], [7.814, 3.169, 21.897], [9.288, 10.168, 23.282], [1.29, 8.369, 16.395], [9.29, 3.168, 23.282], [1.45, 8.418, 22.179], [6.422, 8.353, 20.063], [0.084, 4.916, 23.649], [2.564, 6.668, 21.894], [8.984, 10.109, 17.976], [5.284, 6.67, 21.7], [8.142, 1.419, 23.71], [2.891, 4.918, 23.708], [7.812, 6.671, 21.898], [2.438, 1.198, 16.391], [5.245, 3.201, 19.524], [2.415, 8.442, 18.265], [0.083, 8.419, 23.652], [9.306, 4.94, 16.101], [5.283, 10.168, 21.701], [4.99, 10.07, 19.653], [3.94, 6.703, 17.464], [-0.226, 6.676, 19.595], [0.037, 3.167, 21.694], [5.332, 1.418, 23.657], [2.566, 3.168, 21.894], [8.143, 8.42, 23.711], [4.037, 3.167, 23.284], [4.018, 1.463, 19.828], [6.701, 1.419, 22.186], [2.89, 1.419, 23.707], [9.232, 7.059, 17.683], [1.277, 6.597, 18.191], [6.702, 4.919, 22.184], [5.137, 0.179, 15.306], [5.175, 6.572, 19.571], [-0.247, 10.173, 19.592], [0.034, 10.167, 21.695], [3.643, 10.097, 18.113], [0.035, 6.669, 21.695], [8.144, 4.921, 23.709], [7.69, 8.51, 18.382], [6.699, 8.42, 22.187], [1.453, 4.916, 22.179], [1.2, 1.461, 20.043], [2.425, 4.915, 18.108], [5.55, 6.828, 16.067], [1.209, 4.853, 19.982], [4.034, 10.168, 23.285], [1.198, 8.464, 19.953], [6.37, 4.905, 20.101], [3.923, 4.902, 19.454], [7.849, 4.861, 17.593], [1.452, 1.418, 22.178], [9.288, 6.669, 23.282], [9.131, 8.384, 19.878], [5.332, 4.917, 23.654], [3.455, 0.463, 12.018], [4.035, 6.667, 23.284], [5.287, 3.167, 21.7], [7.72, 1.385, 18.283], [9.195, 1.446, 19.79], [1.147, 10.264, 18.093], [2.89, 8.418, 23.706], [3.904, 8.206, 19.7], [0.083, 1.419, 23.65], [6.507, 1.55, 20.039], [1.766, 10.003, 14.261], [9.172, 2.985, 17.749], [-0.211, 3.194, 19.602], [2.562, 10.168, 21.894], [7.812, 10.169, 21.898], [5.331, 8.418, 23.659], [2.368, 9.055, 12.715], [6.596, 8.676, 16.369], [0.045, 6.766, 16.141], [6.666, 3.232, 18.064], [0.006, 7.279, 10.756], [2.046, 5.377, 10.528], [4.743, 6.406, 14.296], [3.9, 2.971, 17.63], [7.277, 0.999, 16.364], [1.22, 3.162, 18.046], [5.613, 3.034, 14.533], [2.984, 2.194, 12.506], [5.809, 2.844, 12.838], [6.845, 7.564, 13.796], [6.606, 5.255, 16.109], [9.173, 4.974, 19.391], [4.325, 1.966, 15.658], [6.479, 10.189, 18.406], [1.412, 5.007, 16.194], [2.988, 2.281, 14.212], [0.927, 10.488, 15.906], [0.061, 3.369, 16.255], [-0.172, 1.598, 15.488], [2.563, 1.391, 18.452]]}, "run_times": ["melt and quench of 2 cells with the learned potential PET-MAD, 64 runs (168 atoms): 2,061 to 4,903 s each on 4 vCPUs (AMD EPYC, Intel Xeon).", "r²SCAN relaxation, 128 runs (168 atoms): 101 to 600 s each on 16 vCPUs (AMD EPYC, Intel Xeon).", "HSE06 single point, 4 runs (168 atoms): 434 to 776 s each on 16 vCPUs (AMD EPYC, Intel Xeon)."]}